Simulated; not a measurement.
{"formula": "TlSr2Nb3O10", "space_group": "P4/mmm", "property": "electric field gradients and quadrupole couplings", "method": {"name": "r²SCAN", "program": "dft", "known_error": "In our tests on 74 crystals, 83 quadrupole couplings of various elements lay typically 10% from the measured ones, and within 25% four times in five, though small ones can be far off."}, "notes": ["The gradients are for atoms at rest. Vzz is the tensor's principal value of largest size. A coupling is the size of eQVzz/h, for the isotope's tabulated quadrupole moment Q (Stone, IAEA, INDC(NDS)-0833, 2021). A site's number counts its element's sites in the structure's order.", "Spin–orbit coupling is left out, which can move the gradients at and beside Tl. In our tests it moved some heavy elements' by next to nothing, and Bi's in Bi₂Se₃ by over half.", "We haven't compared a gradient at Tl with measurement, so the known error doesn't cover it.", "The remaining notes are on the crystal's structure and ground state.", "The gap in r²SCAN is typically 20 to 30% too narrow, by our tests."], "structure": {"cell": {"a": 3.927, "c": 15.195}, "sites": [["Tl", "1a", 0, 0, 0], ["Sr", "2g", 0, 0, 0.3537], ["Nb", "1d", 0.5, 0.5, 0.5], ["Nb", "2h", 0.5, 0.5, 0.2122], ["O", "2e", 0, 0.5, 0.5], ["O", "2h", 0.5, 0.5, 0.0961], ["O", "2h", 0.5, 0.5, 0.3715], ["O", "4i", 0, 0.5, 0.2397]], "relaxed_in": "r²SCAN", "starting_structure": "a calculated one, made by putting other elements into a structure from the Materials Project or the Crystallography Open Database and relaxing it with the learned potential PET-OMat"}, "values": {"sites": {"Tl": {"Vzz_1e21_V_per_m2": 4.31, "asymmetry": 0.0}, "Sr": {"Vzz_1e21_V_per_m2": 1.84, "asymmetry": 0.0, "isotope": "87Sr", "quadrupole_coupling_size_MHz": 13.6, "highest_NQR_line_MHz": 2.27}, "Nb1": {"Vzz_1e21_V_per_m2": -6.49, "asymmetry": 0.0, "Vzz_axis": "along c (towards a neighbouring O)", "isotope": "93Nb", "quadrupole_coupling_size_MHz": 50.2, "highest_NQR_line_MHz": 8.36}, "Nb2": {"Vzz_1e21_V_per_m2": 1.78, "asymmetry": 0.0, "Vzz_axis": "along c (towards a neighbouring O)", "isotope": "93Nb", "quadrupole_coupling_size_MHz": 13.8, "highest_NQR_line_MHz": 2.29}, "O1": {"Vzz_1e21_V_per_m2": -1.32, "asymmetry": 0.55, "isotope": "17O", "quadrupole_coupling_size_MHz": 0.82, "highest_NQR_line_MHz": 0.234}, "O2": {"Vzz_1e21_V_per_m2": -3.75, "asymmetry": 0.0, "isotope": "17O", "quadrupole_coupling_size_MHz": 2.32, "highest_NQR_line_MHz": 0.696}, "O3": {"Vzz_1e21_V_per_m2": -0.61, "asymmetry": 0.0, "isotope": "17O", "quadrupole_coupling_size_MHz": 0.381, "highest_NQR_line_MHz": 0.114}, "O4": {"Vzz_1e21_V_per_m2": 3.24, "asymmetry": 0.68, "isotope": "17O", "quadrupole_coupling_size_MHz": 2.01, "highest_NQR_line_MHz": 0.56}}}, "ground_state": {"method": "r²SCAN", "program": "dft", "energy_above_hull_meV_per_atom": 11, "magnetic_order": "none"}, "notes_on_the_results": {"notes": ["By Löwdin's projections, Nb1's d orbitals hold 3.09 electrons, and dxy + dx²−y² − (dxz + dyz)/2 − dz² is −0.11, with z along the axis of Vzz; Nb2's d orbitals hold 3.06 electrons, and dxy + dx²−y² − (dxz + dyz)/2 − dz² is −0.21, with z along the axis of Vzz. These counts move charge from anions to cations, so they compare only between sites with like neighbours, and to about 0.03 electron. A positive imbalance makes Vzz more positive, but uneven p orbitals, which aren't counted, often outweigh it."]}, "run_times": {"this_property": ["r²SCAN single point with electric field gradients (16 atoms, 196 k-points): 19 s on 4 vCPUs (Intel Xeon).", "r²SCAN single point (16 atoms, 196 k-points): 34 s on 4 vCPUs (Intel Xeon).", "Together these used 3.5 vCPU-minutes."]}}